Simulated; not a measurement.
{"formula": "Ti3SnO8", "space_group": "Immm", "property": "refractive index and optical absorption", "method": {"name": "r²SCAN by independent particles, moved to HSE06's gap, without excitons, local fields, phonons or spin–orbit coupling", "program": "dft", "known_error": "In our tests on 54 crystals with direct gaps over 1.2 eV, it missed the refractive index measured below the gap by 3% on average, while Abbe numbers were about a quarter too high, and absorption near the edge was often only half the measured."}, "notes": ["The onsets share the error of HSE06's gap. In our tests on 25 oxides of early transition metals to which it gave 2 to 4 eV, HSE06 missed the measured gap, mostly an edge of absorption, by 0.4 eV on average, and was usually too wide.", "The remaining notes are on the crystal's structure and ground state.", "Another structure of this formula, one from Alexandria in space group P2, lies 14 meV per atom below the crystal.", "The gap in r²SCAN is typically 20 to 30% too narrow, by our tests."], "values": {"refractive_index_at_long_wavelengths": 2.31, "electronic_permittivity": 5.32, "refractive_index_at_589_nm": 2.4, "refractive_index_at_589_nm_by_polarisation": {"along a": 2.52, "along b": 2.38, "along c": 2.3}, "birefringence_at_long_wavelengths": 0.195, "birefringence_at_589_nm": 0.211, "abbe_number": 18, "onset_of_direct_absorption_at_1_per_μm_eV": 3.94, "onset_above_band_gap_eV": 0.56, "onset_of_direct_absorption_at_10_per_μm_eV": 4.44, "direct_absorption_at_589_nm_per_μm": 0, "efficiency_of_an_ideal_solar_cell_0.5_μm_thick_by_direct_absorption_percent": 0.2}, "structure": {"cell": {"a": 6.032, "b": 6.565, "c": 6.568}, "sites": [["Ti", "2a", 0, 0, 0], ["Ti", "4f", 0.2513, 0.5, 0], ["Sn", "2b", 0, 0.5, 0.5], ["O", "4i", 0, 0, 0.3072], ["O", "4j", 0.5, 0, 0.3105], ["O", "8n", 0.2384, 0.1997, 0]], "relaxed_in": "r²SCAN", "starting_structure": "an ordered model of a disordered alloy, made by putting other elements into a structure from the Materials Project or the Crystallography Open Database and relaxing it with the learned potential PET-OMat"}, "ground_state": {"method": "r²SCAN", "program": "dft", "energy_above_hull_meV_per_atom": 37, "magnetic_order": "none"}, "notes_on_the_results": {"notes": ["Every transition is moved up by 1.17 eV, which makes the least direct gap 3.38 eV, as in HSE06. That is also its band gap.", "The transition across r²SCAN's least direct gap, at Γ, is forbidden or nearly so: its Kane energy 2|p|²/m is under 0.01 eV. The first transition at that point whose mean Kane energy is 1 eV or more lies 1.15 eV higher.", "Direct absorption that is under 1 per μm, but can still matter in a thick piece, begins at the least direct gap of 3.38 eV.", "Some polarisation reaches 1 per μm at 3.88 eV, and at 4.15 eV all of them do, a spread of 0.26 eV. By axis, it is first reached at 3.88 eV along a, 4.15 eV along b and 3.90 eV along c.", "Up to 10 eV, the mean ε₂, smoothed, has peaks of 8.5 at 4.8 eV and 7.1 at 8.9 eV."]}, "run_times": {"this_property": ["HSE06 single point (12 atoms, 4×4×4 k-mesh): 9 s on 16 vCPUs (AMD EPYC).", "r²SCAN single point with independent-particle optics, 2 runs (12 atoms, 5×5×5 k-mesh): 7 s (1 k-point for the optics, 32 empty bands) and 85 s (47 empty bands) on 4 vCPUs (AMD EPYC).", "Together these used 8.5 vCPU-minutes."]}}